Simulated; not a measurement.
{"material": "Hf0.5Zr0.5O2 with Tb on 6.25% of the cation sites and compensating vacancies on 1.56% of the O sites, stress-free", "series": ["Hf0.5Zr0.5O2 with 2 X on cation sites and 1 anion vacancy, in a cell of 32 formula units, stress-free: the element X changes", "Fluorite oxides with 2 Tb on cation sites and 1 anion vacancy, in a cell of 32 formula units, stress-free: the host changes", "Hf0.5Zr0.5O2 with 2n Tb on cation sites and n anion vacancies, in a cell of 32 formula units, stress-free: the number n changes"], "method": "Plane-wave PAW DFT in our DFT code, with static nuclei, in a neutral periodic cell of 32 formula units, Hf15Zr15Tb2O63. Structures were searched with the learned potential PET-MAD, which also proposed the steps, and relaxed on r²SCAN+rVV10's forces at the k-point (¼, ¼, ¼). Values in r²SCAN, PBEsol and LDA are each relaxed again in that functional, on its own lattice, and HSE06's are single points on the r²SCAN+rVV10 structures. Energies, gaps and charges are taken on four k-points that include Γ, after a search for lower electronic states, which also tries spin in the main method, and in the others if the gap is narrow. A gap is between the last filled and the first empty level there, a defect's included. The smooth cutoff is centred at 570 eV, or 510 eV in HSE06. The cell's edges are free and its angles held. The polar phase's long axis is a, its polar and spacer layers alternate along b, and its polar axis is c. Space groups are those of the pure oxides. The starting state was tested for a plateau by relaxing its atoms further, towards 0.001 eV/Å, and then its cell if they moved, and any fall of over 0.5 meV per formula unit was kept. The reversed states and any minimum on a route weren't tested so. The cations are in one fixed quasi-random arrangement. The 4f shell of Tb is held in the core. Coordinations are Hoppe's effective ones, with their weighted bond lengths. The dopants' and vacancies' sites aren't searched again in the reversed state, so it can differ in energy. Uniform reversal is a climbing elastic band on which the rows of anions along c are held in step, as is the ions' net shift along a and b. The atoms are otherwise free. A barrier is its top over the starting state. That top wasn't tested for a second unstable direction, so a lower way may lie beside it. The polarisation is half the charge that a reversal moves along c, by Berry phases. Those phases, and the images' and the reversed state's energies, are at (¼, ¼, ¼). The steepest slope is the field along c at which the band's own path would run downhill throughout. Nothing is relaxed in a field, so it only estimates the intrinsic coercive field. Real films switch by nuclei and moving walls, at lower fields. The free path holds no atoms, and its barrier depends on the cell's size. It was searched with PET-MAD, on which its way between the saddles rests. The other methods have only the saddle that is highest in the main one.", "known_errors": ["The checks against measurements give mean differences, for r²SCAN+rVV10 unless another method is named. Our marks were set beforehand. A value's is in brackets, and changes between compositions or stresses have to be within 50% of their size, with 80% going the right way.", "The polarisation by the tetragonal route, against spontaneous ones inferred from Y-doped HfO2 films: 12% off on 3 values (mark 20%). This met our marks.", "That polarisation, against √3 times the remanent one of (111) HfO2 films with Ce, Y or Zr: 2.1 times as large on 5 values (mark 20%); the changes are 46% off; 2 of 2 go the right way. This missed our marks. A remanent value counts only the part of a film that is polar and switches.", "The steepest slope of a uniform reversal's energy against its polarisation, on the route where it's least, against the coercive fields along c of (111) HfO2 films with Ce, Y or Zr: 7.7 times as large on 5 values (mark 50%). This missed our marks. Films switch by nuclei and moving walls.", "Barriers have no measured values. Other dopants weren't checked, nor the effects of vacancies or strain.", "VASP's r²SCAN+rVV10 differs by 4% on 22 barriers (of 74 meV per formula unit on average).", "In undoped crystals, on 24 barriers (of 106 meV per formula unit on average), the differences from the RPA are 5% for r²SCAN+rVV10, 7% for r²SCAN, 5% for PBEsol, 9% for LDA and 12% for HSE06.", "The free path is searched twice, the second time harder, and the lower sound one is kept. ", "Our DFT code warns that the Berry phases' mesh is coarse, but 2×2×4 k-points changed 15 polarisations by 0.3% at most.", "Another quasi-random arrangement of the dopants changed 48 uniform barriers by 11% on average, and 37 meV per formula unit at most."], "starting_state": {"r²SCAN+rVV10": {"a_b_c_A": [5.267, 5.057, 5.093], "volume_per_cation_site_A3": 33.91, "by_element": {"Tb": {"coordination": 6.4, "bond_A": 2.281, "bader_charge_e": 2.19}, "Hf": {"coordination": 6.7, "bond_A": 2.131, "bader_charge_e": 2.73}, "Zr": {"coordination": 6.6, "bond_A": 2.142, "bader_charge_e": 2.69}, "O": {"coordination": 3.4, "bond_A": 2.141, "bader_charge_e": -1.36}}, "mean_anion_shifts_from_fluorite_A": {"tetragonal_along_a": 0.346, "polar_along_c": 0.274, "antipolar_along_c": 0.27}}, "gap_eV": {"r²SCAN+rVV10": 3.77, "HSE06": 4.87}}, "uniform_reversal": {"by the tetragonal structure": {"motion": "The threefold oxygens go back through their fluorite sites, and the same layers end polar.", "barrier_meV_per_formula_unit": {"r²SCAN+rVV10": 48.5, "r²SCAN": 49.0, "PBEsol": 45.7, "LDA": 40.4, "HSE06": 46.9}, "polarisation_uC_per_cm2": {"r²SCAN+rVV10": 48.8, "r²SCAN": 47.1, "PBEsol": 49.3, "LDA": 51.1}, "steepest_slope_as_a_field_there_and_back_MV_per_cm": {"r²SCAN+rVV10": [10.8, 8.1], "r²SCAN": [11.5, 8.0], "PBEsol": [10.4, 7.9], "LDA": [9.6, 7.5]}, "reversed_state's_energy_meV_per_formula_unit": {"r²SCAN+rVV10": 19.7, "PBEsol": 17.8, "LDA": 17.5}, "r²SCAN+rVV10": {"tetragonal_minimum": "yes", "anions'_mean_travel_against_the_cations_A": 0.535, "effective_charge_of_an_anion_over_that_travel_e": -1.96, "images": {"charge_switched_uC_per_cm2": [0.0, 6.1, 12.3, 19.3, 27.4, 35.2, 43.8, 55.1, 64.4, 70.9, 82.2, 90.8, 97.6], "energy_meV_per_formula_unit": [0.0, 6.1, 19.7, 33.1, 38.4, 34.6, 30.1, 36.5, 45.6, 48.4, 40.0, 25.8, 19.7], "largest_force_left_eV_per_A": 0.07}}, "top": {"r²SCAN+rVV10": {"a_b_c_A": [5.223, 5.092, 5.098], "volume_per_cation_site_A3": 33.9, "by_element": {"Tb": {"coordination": 6.9, "bond_A": 2.292, "bader_charge_e": 2.2}, "Hf": {"coordination": 6.3, "bond_A": 2.124, "bader_charge_e": 2.73}, "Zr": {"coordination": 6.5, "bond_A": 2.143, "bader_charge_e": 2.69}, "O": {"coordination": 3.3, "bond_A": 2.141, "bader_charge_e": -1.36}}, "mean_anion_shifts_from_fluorite_A": {"tetragonal_along_a": 0.281, "polar_along_c": -0.109, "antipolar_along_c": -0.087}}, "gap_eV": {"r²SCAN+rVV10": 4.15, "HSE06": 5.27}}}, "with the layers changing roles": {"motion": "The spacer layers turn polar as the polar ones turn into spacers. Halfway is the Pbcn structure, or the tetragonal one where the antipolar shift vanishes.", "barrier_meV_per_formula_unit": {"r²SCAN+rVV10": 48.5, "r²SCAN": 47.9, "PBEsol": 46.0, "LDA": 42.3, "HSE06": 46.2}, "polarisation_uC_per_cm2": {"r²SCAN+rVV10": 48.6, "r²SCAN": 46.4, "PBEsol": 48.9, "LDA": 51.0}, "reversed_state's_energy_meV_per_formula_unit": {"r²SCAN+rVV10": 17.9, "r²SCAN": 16.9, "PBEsol": 17.6, "LDA": 19.0}, "no_field": "In r²SCAN+rVV10, r²SCAN, PBEsol and LDA the band takes another way, or is too irregular for one.", "antipolar_shift_near_halfway_A": {"r²SCAN+rVV10": 0.03, "r²SCAN": 0.03, "PBEsol": 0.02, "LDA": 0.02}, "r²SCAN+rVV10": {"anions'_mean_travel_against_the_cations_A": 0.534, "effective_charge_of_an_anion_over_that_travel_e": -1.96, "images": {"charge_switched_uC_per_cm2": [0.0, 2.9, -1.0, 2.7, 6.0, 9.7, 14.9, 21.7, 30.8, 53.5, 69.1, 85.3, 97.2], "energy_meV_per_formula_unit": [0.0, 1.2, 0.2, 1.1, 5.2, 12.6, 23.9, 36.5, 42.3, 39.5, 48.5, 32.4, 17.9], "largest_force_left_eV_per_A": 0.06}}, "top": {"r²SCAN+rVV10": {"a_b_c_A": [5.226, 5.094, 5.095], "volume_per_cation_site_A3": 33.91, "by_element": {"Tb": {"coordination": 6.9, "bond_A": 2.295, "bader_charge_e": 2.2}, "Hf": {"coordination": 6.3, "bond_A": 2.125, "bader_charge_e": 2.73}, "Zr": {"coordination": 6.4, "bond_A": 2.141, "bader_charge_e": 2.69}, "O": {"coordination": 3.3, "bond_A": 2.14, "bader_charge_e": -1.36}}, "mean_anion_shifts_from_fluorite_A": {"tetragonal_along_a": 0.282, "polar_along_c": -0.098, "antipolar_along_c": 0.097}}, "gap_eV": {"r²SCAN+rVV10": 4.06, "HSE06": 5.17}}}, "across the cation planes": {"motion": "The threefold oxygens go on through a plane of cations, by the Pbcm structure. That moves charge the opposite way to the other two routes.", "barrier_meV_per_formula_unit": {"r²SCAN+rVV10": 143.6, "r²SCAN": 155.0, "PBEsol": 145.9, "LDA": 143.5, "HSE06": 173.3}, "polarisation_uC_per_cm2": {"r²SCAN+rVV10": 66.1, "r²SCAN": 67.5, "PBEsol": 66.2, "LDA": 66.2}, "steepest_slope_as_a_field_there_and_back_MV_per_cm": {"r²SCAN+rVV10": [17.1, 15.9], "r²SCAN": [17.8, 16.9], "PBEsol": [17.5, 16.5], "LDA": [17.8, 16.7]}, "reversed_state's_energy_meV_per_formula_unit": {"r²SCAN+rVV10": 3.9, "r²SCAN": 4.0, "PBEsol": 3.5, "LDA": 3.3}, "r²SCAN+rVV10": {"anions'_mean_travel_against_the_cations_A": 0.703, "effective_charge_of_an_anion_over_that_travel_e": -2.02, "images": {"charge_switched_uC_per_cm2": [0.0, 7.7, 17.8, 30.9, 47.6, 66.2, 84.5, 100.5, 114.1, 124.5, 132.3], "energy_meV_per_formula_unit": [0.0, 8.4, 41.5, 84.8, 126.0, 143.5, 127.1, 85.6, 40.5, 12.1, 3.9], "largest_force_left_eV_per_A": 0.07}}, "top": {"r²SCAN+rVV10": {"a_b_c_A": [5.298, 5.003, 5.008], "volume_per_cation_site_A3": 33.18, "by_element": {"Tb": {"coordination": 6.4, "bond_A": 2.303, "bader_charge_e": 2.19}, "Hf": {"coordination": 6.2, "bond_A": 2.113, "bader_charge_e": 2.71}, "Zr": {"coordination": 6.1, "bond_A": 2.127, "bader_charge_e": 2.67}, "O": {"coordination": 3.1, "bond_A": 2.114, "bader_charge_e": -1.35}}, "mean_anion_shifts_from_fluorite_A": {"tetragonal_along_a": 0.356, "polar_along_c": 0.616, "antipolar_along_c": 0.616}}, "gap_eV": {"r²SCAN+rVV10": 3.85, "HSE06": 4.88}}}}, "easiest_uniform_route": {"r²SCAN+rVV10": "by the tetragonal structure or with the layers changing roles (within 2 meV)", "r²SCAN": "with the layers changing roles or by the tetragonal structure (within 2 meV)", "LDA": "by the tetragonal structure or with the layers changing roles (within 2 meV)", "HSE06": "with the layers changing roles or by the tetragonal structure (within 2 meV)"}, "lowest_free_path_found": {"search": "PET-MAD relaxed 14 paths, towards 3 reversed states. The one that was kept, by its r²SCAN+rVV10 top, began as the route by the tetragonal structure, taken as a moving front. It has 2 high summits in PET-MAD, of which r²SCAN+rVV10 refined 1.", "barrier_meV_per_formula_unit": {"r²SCAN+rVV10": 42.0, "r²SCAN": 42.0, "PBEsol": 39.1, "LDA": 34.9, "HSE06": 40.1}, "r²SCAN+rVV10": {"barrier_eV_per_cell": 1.34, "barrier_over_the_lowest_uniform_one": 0.87, "rows_of_oxygen_at_the_top": {"under a fifth of the way": 0, "on their way": 7, "over four fifths of the way": 1}}, "top": {"r²SCAN+rVV10": {"a_b_c_A": [5.222, 5.09, 5.1], "volume_per_cation_site_A3": 33.89, "by_element": {"Tb": {"coordination": 7.0, "bond_A": 2.297, "bader_charge_e": 2.2}, "Hf": {"coordination": 6.4, "bond_A": 2.127, "bader_charge_e": 2.73}, "Zr": {"coordination": 6.5, "bond_A": 2.143, "bader_charge_e": 2.69}, "O": {"coordination": 3.3, "bond_A": 2.142, "bader_charge_e": -1.36}}, "mean_anion_shifts_from_fluorite_A": {"tetragonal_along_a": 0.284, "polar_along_c": -0.12, "antipolar_along_c": -0.096}}, "gap_eV": {"r²SCAN+rVV10": 4.17, "HSE06": 5.29}}}, "changes": {"from": "Hf0.5Zr0.5O2, stress-free", "the barrier to uniform reversal by the tetragonal structure, in meV per formula unit": {"r²SCAN+rVV10": -13.7, "r²SCAN": -12.1, "PBEsol": -13.5, "LDA": -16.5, "HSE06": -12.5, "methods_agree_on_the_sign": "yes"}, "the barrier to uniform reversal with the layers changing roles, in meV per formula unit": "Not compared, as the two cases' bands pass by different structures halfway.", "the barrier to uniform reversal across the cation planes, in meV per formula unit": {"r²SCAN+rVV10": -4.6, "r²SCAN": -6.8, "PBEsol": -6.5, "LDA": -4.8, "HSE06": -8.2, "methods_agree_on_the_sign": "yes"}, "the barrier on the lowest free path found, in meV per formula unit": {"methods_agree_on_the_sign": "yes", "note": "The two paths lead to different reversed states, by different routes, which the methods can rank differently."}, "the polarisation that reverses by the tetragonal structure, in μC/cm²": {"r²SCAN+rVV10": -5.0, "r²SCAN": -4.9, "PBEsol": -5.2, "LDA": -5.6, "methods_agree_on_the_sign": "yes"}, "the polarisation that reverses across the cation planes, in μC/cm²": {"r²SCAN+rVV10": -1.2, "r²SCAN": -1.0, "PBEsol": -0.8, "LDA": -0.5, "methods_agree_on_the_sign": "yes"}}, "r²SCAN+rVV10_structure_at_the_top_by_the_tetragonal_structure": {"cell_A": [[10.446, 0.0, 0.0], [0.0, 10.184, 0.0], [0.0, 0.0, 10.196]], "fractional_positions": {"Tb": "0.9918 0.0043 0.0223; 0.2516 0.5058 0.2778", "Hf": "0.9923 0.0056 0.5267; 0.0009 0.2567 0.7745; 0.9914 0.5024 0.5261; 0.0127 0.7496 0.2749; 0.2430 0.2448 0.5283; 0.2399 0.7398 0.5265; 0.5119 0.2403 0.2846; 0.4982 0.2511 0.7775; 0.5141 0.5115 0.0149; 0.4970 0.5023 0.5246; 0.5104 0.7404 0.2760; 0.7562 0.0083 0.7739; 0.7368 0.2465 0.0326; 0.7436 0.2441 0.5328; 0.7392 0.7582 0.0222", "Zr": "0.0132 0.2467 0.2754; 0.9933 0.5100 0.0292; 0.0039 0.7470 0.7763; 0.2529 0.0010 0.2727; 0.2535 0.9997 0.7689; 0.2368 0.2376 0.0089; 0.2553 0.5051 0.7779; 0.2437 0.7529 0.0218; 0.4943 0.0034 0.0212; 0.4893 0.0019 0.5219; 0.5010 0.7522 0.7674; 0.7625 0.0062 0.2804; 0.7600 0.5032 0.2776; 0.7573 0.5071 0.7769; 0.7448 0.7477 0.5236", "O": "0.1447 0.1255 0.1467; 0.1040 0.1070 0.3914; 0.1442 0.1104 0.6384; 0.1103 0.1295 0.8868; 0.1104 0.3716 0.1317; 0.1578 0.3498 0.3887; 0.0878 0.3588 0.6284; 0.1549 0.3674 0.8774; 0.1413 0.6278 0.1372; 0.1042 0.6178 0.4001; 0.1441 0.6098 0.6450; 0.1059 0.6198 0.8928; 0.1006 0.8667 0.1439; 0.1714 0.8557 0.3813; 0.0858 0.8578 0.6274; 0.1521 0.8670 0.8814; 0.3910 0.1616 0.1438; 0.3561 0.1330 0.4013; 0.3949 0.1289 0.6520; 0.3533 0.1232 0.8942; 0.4156 0.3861 0.3786; 0.3435 0.3792 0.6398; 0.3995 0.3761 0.9118; 0.4019 0.6191 0.1451; 0.3666 0.6453 0.4054; 0.3945 0.6255 0.6501; 0.3586 0.6290 0.8983; 0.3365 0.9038 0.1144; 0.4213 0.8995 0.3597; 0.3392 0.8825 0.6225; 0.4032 0.8850 0.8731; 0.6390 0.1140 0.1531; 0.6119 0.1129 0.4053; 0.6407 0.1238 0.6556; 0.5987 0.1380 0.9056; 0.5775 0.3671 0.1422; 0.6657 0.3579 0.3886; 0.5909 0.3685 0.6440; 0.6541 0.3849 0.8997; 0.6525 0.6181 0.1414; 0.6082 0.6087 0.3932; 0.6446 0.6184 0.6425; 0.6083 0.6342 0.8911; 0.5785 0.8536 0.1237; 0.6649 0.8533 0.3725; 0.5888 0.8648 0.6287; 0.6488 0.8857 0.8889; 0.8833 0.1460 0.1527; 0.8585 0.1363 0.4039; 0.8956 0.1358 0.6485; 0.8454 0.1456 0.8923; 0.8388 0.3943 0.1240; 0.9160 0.3936 0.3742; 0.8403 0.3889 0.6304; 0.9111 0.3976 0.8760; 0.8982 0.6352 0.1559; 0.8567 0.6317 0.4040; 0.8943 0.6334 0.6511; 0.8538 0.6354 0.9053; 0.8324 0.8889 0.1311; 0.9178 0.8923 0.3745; 0.8321 0.9000 0.6171; 0.8950 0.8846 0.8649"}}, "run_times": ["tighter r²SCAN+rVV10 relaxations of the phases in our DFT code, 12 runs (95 atoms): 59 to 94 s each on 8 vCPUs (AMD EPYC 9755).", "one route's r²SCAN+rVV10 relaxations and elastic bands in our DFT code, with starts and steps from PET-MAD, 3 runs (95 atoms): 891 to 1,569 s each on 8 vCPUs (AMD EPYC 9755).", "a search for paths with PET-MAD, and its r²SCAN+rVV10 saddles in our DFT code, 2 runs (95 atoms): 810 to 2,029 s each on 16 vCPUs (AMD EPYC 9755, Intel Xeon 6975P-C).", "r²SCAN+rVV10 single points in our DFT code, with a search for lower electronic states and Bader charges (95 atoms): 1,739 s on 8 vCPUs (AMD EPYC 9755).", "the phases, bands and saddle relaxed again in r²SCAN, in our DFT code, with steps from PET-MAD (95 atoms): 1,942 s on 8 vCPUs (AMD EPYC 9755).", "tighter r²SCAN relaxations of the phases in our DFT code (95 atoms): 319 s on 8 vCPUs (AMD EPYC 9755).", "r²SCAN single points in our DFT code, with a search for lower electronic states (95 atoms): 1,051 s on 8 vCPUs (AMD EPYC 9755).", "the phases, bands and saddle relaxed again in PBEsol, in our DFT code, with steps from PET-MAD (95 atoms): 1,183 s on 8 vCPUs (AMD EPYC 9755).", "tighter PBEsol relaxations of the phases in our DFT code (95 atoms): 194 s on 8 vCPUs (AMD EPYC 9755).", "PBEsol single points in our DFT code, with a search for lower electronic states (95 atoms): 474 s on 8 vCPUs (AMD EPYC 9755).", "the phases, bands and saddle relaxed again in LDA, in our DFT code, with steps from PET-MAD (95 atoms): 1,768 s on 8 vCPUs (AMD EPYC 9755).", "tighter LDA relaxations of the phases in our DFT code (95 atoms): 161 s on 8 vCPUs (AMD EPYC 9755).", "LDA single points in our DFT code, with a search for lower electronic states (95 atoms): 489 s on 8 vCPUs (AMD EPYC 9755).", "HSE06 single points in our DFT code, with a search for lower electronic states (95 atoms): 74 s on one H100.", "r²SCAN+rVV10 single points in our DFT code, with a search for lower electronic states and Berry phases (95 atoms): 2,660 s on 8 vCPUs (AMD EPYC 9755).", "r²SCAN single points in our DFT code, with a search for lower electronic states and Berry phases (95 atoms): 3,057 s on 8 vCPUs (AMD EPYC 9755).", "PBEsol single points in our DFT code, with a search for lower electronic states and Berry phases (95 atoms): 1,292 s on 8 vCPUs (AMD EPYC 9755).", "LDA single points in our DFT code, with a search for lower electronic states and Berry phases (95 atoms): 1,637 s on 8 vCPUs (AMD EPYC 9755).", "r²SCAN+rVV10 single points in our DFT code, with a search for lower electronic states, 2 runs (95 atoms): 265 to 304 s each on 8 vCPUs (AMD EPYC 9755)."]}